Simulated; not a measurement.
{"formula": "CaLaMg2In2", "space_group": "P-3m1", "property": "electric field gradients and quadrupole couplings", "method": {"name": "r²SCAN", "program": "dft", "known_error": "In our tests on 74 crystals, 83 quadrupole couplings of various elements lay typically 10% from the measured ones, and within 25% four times in five, though small ones can be far off."}, "notes": ["The gradients are for atoms at rest. Vzz is the tensor's principal value of largest size. A coupling is the size of eQVzz/h, for the isotope's tabulated quadrupole moment Q (Stone, IAEA, INDC(NDS)-0833, 2021).", "Spin–orbit coupling is left out, which can move the gradients at and beside In. In our tests it moved some heavy elements' by next to nothing, and Bi's in Bi₂Se₃ by over half."], "caution": "Some of these results are doubtful; see the notes after them.", "values": {"sites": {"Ca": {"Vzz_1e21_V_per_m2": -1.49, "asymmetry": 0.0, "isotope": "43Ca", "quadrupole_coupling_size_MHz": 1.47, "highest_NQR_line_MHz": 0.316}, "La": {"Vzz_1e21_V_per_m2": 1.31, "asymmetry": 0.0, "isotope": "139La", "quadrupole_coupling_size_MHz": 6.54, "highest_NQR_line_MHz": 1.4}, "Mg": {"Vzz_1e21_V_per_m2": 2.04, "asymmetry": 0.0, "isotope": "25Mg", "quadrupole_coupling_size_MHz": 9.79, "highest_NQR_line_MHz": 2.94}, "In": {"Vzz_1e21_V_per_m2": 12.5, "asymmetry": 0.0, "Vzz_axis": "along c", "isotope": "115In", "quadrupole_coupling_size_MHz": 234, "highest_NQR_line_MHz": 39.0}}}, "structure": {"cell": {"a": 5.047, "c": 7.576}, "sites": [["Ca", "1a", 0, 0, 0], ["La", "1b", 0, 0, 0.5], ["Mg", "2d", "1/3", "2/3", 0.2504], ["In", "2d", "1/3", "2/3", 0.7381]], "relaxed_in": "r²SCAN", "starting_structure": "a calculated one from the Alexandria database"}, "ground_state": {"method": "r²SCAN", "program": "dft", "energy_above_hull_meV_per_atom": 8, "magnetic_order": "none"}, "notes_on_the_results": {"notes": ["By Löwdin's projections, In's p orbital along the axis of Vzz holds 0.94 electrons, and the two across it 1.09 each on average. These counts move charge from anions to cations, so they compare only between sites with like neighbours, and to about 0.03 electron. In our tests an imbalance of under 0.2 electron followed the gradient poorly.", "At Ca, La and Mg, a coarser mesh of k-points may change the gradient by up to a quarter, or by 0.04 × 10²¹ V/m² where it is small."]}, "run_times": {"this_property": ["r²SCAN single point with electric field gradients (6 atoms, 2,816 k-points): 9 s on 16 vCPUs (AMD EPYC).", "r²SCAN single point with electric field gradients (6 atoms, 1,521 k-points): 21 s on 4 vCPUs (AMD EPYC).", "r²SCAN single point (6 atoms, 700 k-points): 14 s on 4 vCPUs (AMD EPYC).", "Together these used 4.7 vCPU-minutes."]}}